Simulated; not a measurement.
{"formula": "AgVO3·H2O", "space_group": "Pnma", "property": "point defect", "of": {"defect": "H vacancy"}, "method": {"name": "r²SCAN+rVV10 supercell at one k-point, searched from several starting structures in PBEsol, corrected for its size, and set against HSE06's band edges", "program": "VASP 6.6.1, with our DFT code for the band edges and the permittivity, and pydefect 0.10.1 for the correction", "known_error": "This sort of defect wasn't checked systematically, but donors' levels deeper than 0.1 eV were 0.4 eV from measured ones on average, and anion vacancies' 0.6 eV, and localised holes were up to 0.8 eV too deep; formation energies were 0.5 eV off for Schottky and Frenkel pairs, nearly all in halides, and a like calculation of neutral oxygen vacancies was 0.8 eV off."}, "notes": ["The remaining notes are on the crystal's structure and ground state.", "r²SCAN+rVV10 puts Cu's and Ag's filled d levels too high, so such a compound's gap is typically 0.8 to 1.5 eV too narrow, and can close."], "caution": "Some of these results are doubtful; see the notes after them.", "structure": {"cell": {"a": 6.565, "b": 3.69, "c": 15.382}, "sites": [["Ag", "4c", 0.0861, 0.25, 0.0941], ["V", "4c", 0.3804, 0.25, 0.9387], ["O", "4c", 0.0842, 0.25, 0.4685], ["O", "4c", 0.1243, 0.25, 0.9453], ["O", "4c", 0.1995, 0.25, 0.2282], ["O", "4c", 0.4513, 0.25, 0.8372], ["H", "8d", 0.1427, 0.0449, 0.2608]], "relaxed_in": "r²SCAN+rVV10", "starting_structure": "a measured one from the Crystallography Open Database"}, "values": {"host_band_gap_eV": 3.33, "stable_charges": [0, -1], "further_charges_may_be_stable": true, "transition_levels": [{"charges": "0/-1", "above_valence_band_eV": 1.3, "below_conduction_band_eV": 2.03, "kind": "hole localised at the defect"}], "formation_energy_with_fermi_level_at_valence_band_top_eV": {"+1": 2.38, "0": 1.52, "-1": 2.83}, "formation_energy_with_fermi_level_in_mid_gap_eV": 1.16, "growth_for_these_energies": {"favours_the_defect": "most", "chemical_potentials_from_elements_at_0_K_eV": {"H": -1.05}, "in_equilibrium_with": ["the phases into which the crystal would decompose, in its place", "O₂ gas at 1000 K and 1 bar", "solid H₂O from the Materials Project"]}, "opposite_growth": {"chemical_potentials_from_elements_at_0_K_eV": {"H": -1.03}, "in_equilibrium_with": ["the phases into which the crystal would decompose, in its place", "elemental Ag", "solid H₂O from the Materials Project", "solid AgVO₃ from the Materials Project", "solid Ag₂V₄O₁₁ from the Materials Project"], "adds_to_formation_energy_eV": 0.02}, "unpaired_electrons": {"0": 1, "-1": 0}, "capture_of_a_carrier": {"charge_before": 0, "captures": "electron", "zero_phonon_line_eV": 2.03, "relaxation_energy_eV": 0.49, "mean_phonon_energy_meV": 108, "huang_rhys_factor": null, "classical_barrier_to_nonradiative_capture_eV": 1.2, "emission_peak_if_radiative_eV": 1.54, "emission_width_at_300_K_eV": 0.55}}, "ground_state": {"method": "r²SCAN+rVV10", "program": "our DFT code", "energy_above_hull_meV_per_atom": 57, "magnetic_order": "none"}, "notes_on_the_results": {"notes": ["Charges from +1 to −1 were calculated, in a supercell of 128 atoms whose images lie 9.9 Å apart. There, at one mean-value k-point, away from Γ, VASP relaxed five defect structures with PBEsol, and then, with r²SCAN+rVV10, the best at each charge that the defect held. A relaxation stops, often at its first step in the second functional, once it is predicted to gain under 4 meV more in the first or 8 meV in the second, and that gain is counted. One that runs out of steps may have up to 50 meV left. The size correction (after Kumagai and Oba) uses a static permittivity taken as 6.3 to 14.6 by axis. In our DFT code's perturbation theory with r²SCAN a polar vibration is too near zero in frequency to fix the permittivity, and that vibration is taken as real and very soft.", "Aligned by the mean electrostatic potential, HSE06's valence-band top lies 0.73 eV below r²SCAN+rVV10's, and its conduction-band bottom 0.57 eV above r²SCAN+rVV10's, whose gap is 2.04 eV with the supercell's settings. Unless it is said below, a deep level stays put while those edges move, so its depth changes by that edge's shift.", "At the level (0/−1) the hole is localised on and around one Ag (one with 4 O neighbours). Its energy is taken from the orbital that it empties, in the distorted cell with that orbital filled, since r²SCAN would spread it out, and moves with the valence-band top from r²SCAN to HSE06. It isn't known whether the defect can turn positive, since no starting structure put a second hole into the first one's distortion.", "At a charge of −1, one H atom nearby moves 1.2 Å, to lie between two empty sites, and then has 2 O at 1.22 Å, while 2 other H atoms move 1.0 to 1.2 Å towards the site. At a charge of 0 the defect has the localised hole. 47% of its orbital is on one Ag, with 31% on one O and 6% on one V nearby. The Ag's 4 bonds to O, of 2.12 to 2.48 Å, change by between −0.19 and +0.05 Å. The Ag moves 0.19 Å relative to those neighbours. Another bond of 1.21 Å, between one H and one O, lengthens by 0.45 Å.", "These energies put the crystal 57 meV per atom above its competing phases of other formulas, so it is taken as level with them, which narrows the chemical potentials' range or fixes them.", "At a charge of 0 the defect can capture an electron from the conduction-band bottom, which frees 2.03 eV. The atoms then move, by 4.4 amu^½ Å in mass-weighted distance, and give 0.49 eV to phonons, so the emission peaks at 1.54 eV. Of that relaxation, 0.20 eV is the correction for the cell's size, mostly for the ions' polarisation beyond it. The motion and its forces are only those within the cell. By the forces that set off that motion, the phonons' mean energy is 108 meV, and so the Huang–Rhys factor is 4.6. That makes the band 0.54 eV wide at half its height in the cold, and 0.55 eV at 300 K. The two states' parabolas cross 1.2 eV up, which is the classical barrier to capture without light. Any error in HSE06's gap passes into these energies. Stiff modes rule the phonons' mean energy, and far softer ones the atoms' motion, so that Huang–Rhys factor can't be trusted. The electron is taken from its band's edge, though by this method it first traps itself in this crystal, by 0.48 eV, which would lower the zero-phonon line by as much. In our tests in GaN, this method's emission peaks were 0.15 to 0.9 eV too low.", "By this method a hole also traps itself in the perfect crystal, by 0.59 eV, so no more than the rest of its depth binds it to the defect.", "H₂ and O₂ are taken as no richer than at 1000 K and 1 bar, and all else is at 0 K. With the Fermi level less than 0.51 eV below the conduction-band bottom its energy is below zero, so it would form until it had pushed the Fermi level back. No growth is in equilibrium with so unstable a crystal. Its own atoms' chemical potentials are on average 0.06 eV higher than those that are used, and one element's may be many times that, which would shift the formation energies, but not the levels.", "At a charge of +1, where it isn't stable, the last carriers may be the band's own, which only so small a cell holds near the defect. Only the nearest neighbours are listed, so longer bonds may be left out. In such a compound of V, HSE06's gap may be too wide as well as too narrow, and the levels' depths err with it. The edges' error also passes into the formation energies of charged states, and of those with a shallow or localised carrier.", "The remaining notes are on the crystal's structure and ground state.", "The crystal's relaxation moved far from the starting structure.", "Its volume ends 9% smaller and its cell's a ends 8% shorter than in the measured structure from which it began. The calculation leaves out thermal and zero-point expansion."]}, "run_times": {"this_property": ["Our DFT code, r²SCAN single point (32 atoms, 24 k-points): 12 s on 4 vCPUs (AMD EPYC).", "Our DFT code, r²SCAN single point (32 atoms, 108 k-points): 17 s on 16 vCPUs (AMD EPYC).", "Our DFT code, r²SCAN single point with band energies, 3 runs (32 atoms, 24 k-points): from 10 s (bands at 25 k-points) to 14 s (bands at 36 k-points) on 16 vCPUs (AMD EPYC), summing to 38 s.", "Our DFT code, HSE06 single point with band energies (32 atoms, 24 k-points, bands at 3 k-points): 2.7 min on 16 vCPUs (AMD EPYC).", "Our DFT code, r²SCAN single point with band energies (32 atoms, 64 k-points, bands at 4 k-points): 9 s on 16 vCPUs (AMD EPYC).", "Our DFT code, r²SCAN DFPT Γ-point phonons, permittivity and Born charges with their ground state (32 atoms, 40 k-points, further k-points of its own for the field's response): 76 s on 16 vCPUs (AMD EPYC).", "pydefect, finite-size charge corrections, 8 runs: 3 to 4 s each on 4 vCPUs (AMD EPYC), summing to 27 s.", "Its runs, timed or not, include those on the perfect crystal, and any on an element, but not those behind its hull of competing phases."]}}